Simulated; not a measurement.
{"formula": "CdSbS2Cl", "space_group": "Pnma", "property": "point defect", "of": {"defect": "Fe on Sb's site"}, "method": {"name": "r²SCAN supercell at one k-point, searched from several starting structures in PBEsol, corrected for its size, and set against HSE06's band edges", "program": "VASP 6.6.1, with our DFT code for the band edges and the permittivity, and pydefect 0.10.1 for the correction", "known_error": "Twenty-nine levels of Ti to Cu, nearly all in tetrahedral semiconductors, were 0.2 eV from measured ones on average, but both in gaps of over 3.5 eV were 0.8 too high; formation energies were 0.5 eV off for Schottky and Frenkel pairs, nearly all in halides, and a like calculation of neutral oxygen vacancies was 0.8 eV off."}, "notes": ["Charges from +3 to −3 were calculated, in a supercell of 60 atoms whose images lie 9.7 Å apart. There, at one mean-value k-point, away from Γ, VASP relaxed 37 defect structures with PBEsol, and then, with r²SCAN, the best at each charge that the defect held. A relaxation stops, often at its first step in the second functional, once it is predicted to gain under 4 meV more in the first or 8 meV in the second, and that gain is counted. One that runs out of steps may have up to 50 meV left. The size correction (after Kumagai and Oba) uses a static permittivity of 14 to 63 by axis.", "The remaining notes are on the crystal's structure and ground state.", "The gap in r²SCAN is typically 20 to 30% too narrow, by our tests."], "caution": "Some of these results are doubtful; see the notes after them.", "values": {"host_band_gap_eV": 2.41, "stable_charges": [2, 1, 0, -1], "further_charges_may_be_stable": true, "transition_levels": [{"charges": "+2/+1", "above_valence_band_eV": 0.19, "below_conduction_band_eV": 2.21}, {"charges": "+1/0", "above_valence_band_eV": 0.22, "below_conduction_band_eV": 2.19}, {"charges": "0/-1", "above_valence_band_eV": 1.27, "below_conduction_band_eV": 1.14}], "formation_energy_with_fermi_level_at_valence_band_top_eV": {"+2": 0.68, "+1": 0.87, "0": 1.09, "-1": 2.36, "-2": 4.93}, "formation_energy_with_fermi_level_in_mid_gap_eV": 1.09, "growth_for_these_energies": {"favours_the_defect": "most", "chemical_potentials_from_elements_at_0_K_eV": {"Fe": -0.79, "Sb": -0.24}, "in_equilibrium_with": ["solid CdCl₂ from the Materials Project", "solid CdS from the Materials Project", "solid Fe₄S₅ from Alexandria", "solid FeS₂ from the Materials Project"]}, "unpaired_electrons": {"+2": 3, "+1": 4, "0": 5, "-1": 4}, "capture_of_a_carrier": {"charge_before": -1, "captures": "hole", "zero_phonon_line_eV": 1.27, "relaxation_energy_eV": 0.36, "mean_phonon_energy_meV": 28, "huang_rhys_factor": 12.8, "classical_barrier_to_nonradiative_capture_eV": 0.57, "emission_peak_if_radiative_eV": 0.91, "emission_width_at_300_K_eV": 0.34}}, "structure": {"cell": {"a": 9.689, "b": 3.923, "c": 12.589}, "sites": [["Cd", "4c", -0.0029, 0.25, 0.2321], ["Sb", "4c", 0.316, 0.25, 0.9654], ["S", "4c", 0.0516, 0.25, 0.6104], ["S", "4c", 0.2392, 0.25, 0.3324], ["Cl", "4c", 0.431, 0.25, 0.6084]], "relaxed_in": "r²SCAN", "starting_structure": "a measured one from the Crystallography Open Database"}, "ground_state": {"method": "r²SCAN", "program": "our DFT code", "energy_above_hull_meV_per_atom": 0, "magnetic_order": "none"}, "notes_on_the_results": {"notes": ["Aligned by the mean electrostatic potential, HSE06's valence-band top lies 0.32 eV below r²SCAN's, and its conduction-band bottom 0.15 eV above r²SCAN's, whose gap is 1.94 eV with the supercell's settings. These values leave out spin–orbit coupling, which narrows the ground state's gap by 0.06 eV. Unless it is said below, a deep level stays put while those edges move, so its depth changes by that edge's shift.", "At a charge of −1, with four unpaired electrons and 93% of the atoms' spin on one Fe, it has 5 S at 2.32 to 2.65 Å, where Sb had 5 S at 2.47 to 2.97 Å, and lies 0.5 Å off the site. At a charge of 0, with five unpaired electrons and 84% of the atoms' spin on one Fe, it has 5 S at 2.23 to 2.52 Å, where Sb had 5 S at 2.47 to 2.97 Å, and lies 0.7 Å off the site. At a charge of +1, with four unpaired electrons and 87% of the atoms' spin on one Fe, it has 5 S at 2.28 to 2.38 Å, where Sb had 5 S at 2.47 to 2.97 Å, and lies 0.6 Å off the site. At a charge of +2, with three unpaired electrons and 87% of the atoms' spin on one Fe, it has 5 S at 2.16 to 2.34 Å, where Sb had 5 S at 2.47 to 2.97 Å, and lies 0.7 Å off the site.", "At a charge of −1 the defect can capture a hole from the valence-band top, which frees 1.27 eV. The atoms then move, by 3.2 amu^½ Å in mass-weighted distance, and give 0.36 eV to phonons, so the emission peaks at 0.91 eV. Of that relaxation, 0.17 eV is the correction for the cell's size, mostly for the ions' polarisation beyond it. The motion and its forces are only those within the cell. By the forces that set off that motion, the phonons' mean energy is 28 meV, and so the Huang–Rhys factor is 13. That makes the band 0.24 eV wide at half its height in the cold, and 0.34 eV at 300 K. The two states' parabolas cross 0.57 eV up, which is the classical barrier to capture without light. Any error in HSE06's gap passes into these energies. Stiff modes rule the phonons' mean energy, so the Huang–Rhys factor is a lower bound. This isn't the light of a transition within Fe's own d or f shells, which wasn't calculated. In our tests in GaN, this method's emission peaks were 0.15 to 0.9 eV too low.", "Where Fe has a partly filled d or f shell, its levels are less sure, since r²SCAN misplaces such a shell. At a charge of +3 a state with two unpaired electrons lay lowest in PBEsol, but had some of its charge in a band. So the one that was kept, with no unpaired electrons, may be an excited state, and that charge more stable than it seems. That near the valence-band top, and at so high a charge, (+2/+1) may not lie in the gap at all, given the error of the correction for the cell's size.", "These numbers aren't settled, and are only for information. With the Fermi level at the valence-band top, the formation energy came out at 1.25 eV at a charge of +3.", "Cl₂ is taken as no richer than at 1000 K and 1 bar, and all else is at 0 K. With the Fermi level less than 0.05 eV below the conduction-band bottom its energy is below zero, so it would form until it had pushed the Fermi level back.", "The level (+2/+1) lies inside r²SCAN's own valence band, and would leave the gap if it moved with that edge to HSE06's. The level (+1/0) lies inside r²SCAN's own valence band, and would leave the gap if it moved with that edge to HSE06's. The charge +1 is stable by only 0.01 eV, which is within this method's error, so it may not be stable at all. Only the nearest neighbours are listed, so longer bonds may be left out. HSE06 often makes so wide a gap too narrow, by a few tenths of an eV or, in the widest, by over 2 eV, so levels may lie further from one edge or both than is given, and one just inside the true gap may be missed. The edges' error also passes into the formation energies of charged states, and of those with a shallow or localised carrier."]}, "run_times": {"this_property": ["Our DFT code, r²SCAN single point, 2 runs (20 atoms): 15 s (20 k-points) and 27 s (84 k-points) on 4 vCPUs (AMD EPYC).", "Our DFT code, HSE06 single point with band energies (20 atoms, 24 k-points, bands at 3 k-points): 2.1 min on 32 vCPUs (AMD EPYC).", "Our DFT code, r²SCAN single point with band energies (20 atoms, 48 k-points, bands at 4 k-points): 20 s on 4 vCPUs (AMD EPYC).", "Our DFT code, r²SCAN DFPT Γ-point phonons, permittivity and Born charges with their ground state (20 atoms, 40 k-points, further k-points of its own for the field's response): 2.2 min on 16 vCPUs (AMD EPYC).", "pydefect, finite-size charge corrections, 40 runs: 2 to 5 s each on 4 vCPUs, summing to 1.9 min.", "Its runs, timed or not, include those on the perfect crystal, and any on an element, but not those behind its hull of competing phases."]}}